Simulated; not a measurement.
{"formula": "KHg2InSe4", "space_group": "I222", "property": "refractive index and optical absorption", "method": {"name": "r²SCAN+rVV10 by independent particles, moved to HSE06's gap, without excitons, local fields, phonons or spin–orbit coupling", "program": "dft", "known_error": "In our tests on 54 crystals with direct gaps over 1.2 eV, it missed the refractive index measured below the gap by 3% on average, while Abbe numbers were about a quarter too high, and absorption near the edge was often only half the measured."}, "notes": ["If p, d or f levels of Hg form a band edge, spin–orbit coupling mixes them, which can brighten a weak or forbidden transition, though not one that parity forbids, and can shrink the spread between polarisations.", "The onsets share the error of HSE06's gap. In our tests on 150 semiconductors to which it gave 1 to 4 eV, HSE06 missed the measured gap by 0.3 eV on average, and was up to about 1 eV too narrow in ionic ones.", "The remaining notes are on the crystal's structure and ground state.", "The gap in r²SCAN+rVV10 is typically 20 to 30% too narrow, by our tests."], "caution": "Some of these results are doubtful; see the notes after them.", "structure": {"cell": {"a": 6.949, "b": 8.11, "c": 8.534}, "sites": [["K", "2a", 0, 0, 0], ["Hg", "4j", 0, 0.5, 0.1839], ["In", "2c", 0, 0, 0.5], ["Se", "8k", 0.2177, 0.1869, 0.3265]], "relaxed_in": "r²SCAN+rVV10", "starting_structure": "a calculated one from the Alexandria database"}, "values": {"refractive_index_at_long_wavelengths": 2.51, "electronic_permittivity": 6.32, "refractive_index_at_589_nm": 2.77, "refractive_index_at_589_nm_by_polarisation": {"along a": 3.04, "along b": 2.83, "along c": 2.38}, "birefringence_at_long_wavelengths": 0.516, "birefringence_at_589_nm": 0.661, "abbe_number": null, "onset_of_direct_absorption_at_1_per_μm_eV": 2.39, "onset_above_band_gap_eV": 0.3, "onset_of_direct_absorption_at_10_per_μm_eV": 3.17, "direct_absorption_at_589_nm_per_μm": 0, "efficiency_of_an_ideal_solar_cell_0.5_μm_thick_by_direct_absorption_percent": 12.4}, "ground_state": {"method": "r²SCAN+rVV10", "program": "dft", "energy_above_hull_meV_per_atom": 18, "magnetic_order": "none"}, "notes_on_the_results": {"notes": ["Every transition is moved up by 0.56 eV, which makes the least direct gap 2.31 eV, as in HSE06. The band gap in HSE06 is 2.10 eV, and without phonons nothing is absorbed between the two.", "The transition across r²SCAN+rVV10's least direct gap, at Γ, is weak: its Kane energy 2|p|²/m is 0.75 eV, as a mean over polarisations (0.00 along a, 0.00 along b and 2.2 along c). The first transition at that point whose mean Kane energy is 1 eV or more lies 0.33 eV higher.", "Some polarisation reaches 1 per μm at 2.34 eV, and at 2.49 eV all of them do, a spread of 0.15 eV. By axis, it is first reached at 2.37 eV along a, 2.49 eV along b and 2.34 eV along c.", "Up to 9 eV, the mean ε₂, smoothed by 0.1 eV, has a peak of 12 at 4.5 eV.", "The mean index rises by 0.2631 from 656 to 486 nm, for an Abbe number of 6.7, which doesn't count, since the crystal absorbs at or near those wavelengths.", "Sunlight (AM1.5G) offers 12.6 mA/cm² above the band gap of 2.10 eV, of which a film 500 nm thick on a mirror, with no reflection at its front, absorbs 7.5 by direct transitions. With only the radiative loss of a perfect absorber with that gap, a film's efficiency would be 12.4%.", "Spin–orbit coupling, which is left out, narrows the least direct gap by 0.10 eV, and may move the onsets by as much."]}, "run_times": {"this_property": ["HSE06 single point with band energies (8 atoms, 45 k-points, bands at 6 k-points): 38 s on 16 vCPUs (Intel Xeon).", "r²SCAN+rVV10 single point with independent-particle optics (8 atoms, 4×4×4 k-mesh, 106 bands, k·p interpolation between the k-points): 25 s on 4 vCPUs (AMD EPYC).", "r²SCAN+rVV10 single point with independent-particle optics (8 atoms, 4×4×4 k-mesh, 1 k-point for the optics, 16 empty bands): 17 s on 4 vCPUs (AMD EPYC).", "Together these used 13 vCPU-minutes."]}}